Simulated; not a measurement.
{"formula": "Ti3MoPd2", "space_group": "Cmmm", "property": "relaxed structure and formation energy", "method": {"name": "r²SCAN", "program": "dft", "known_error": "On alloys and other crystals with few anions or none in our tests, it missed measured formation enthalpies by 0.05 eV per atom and volumes by 1.5% on average. Its competing phases and elements may have used any of our builds. Put on one zero, their energies agreed within 0.13 meV per atom in nine of ten, but about one magnetic run in fifty ended in another state."}, "notes": ["A learned potential took the relaxation's first steps, and DFT finished it. No distortion of lower symmetry was looked for, except any that an order of spins or orbitals brings, so the crystal may be unstable against one.", "The hull is built from a list of measured and predicted phases of these elements, in the same method. Most of those were relaxed by a learned potential and then loosely by DFT, which in a few left the potential's cell as it was.", "In our tests the cohesive energies of 22 transition metals missed by 0.4 eV per atom on average, and a compound carries its elements' errors in proportion.", "The states at the Fermi level are averaged over about 0.1 eV.", "A label such as Ti1 counts that element's sites, in the structure's order.", "The formation energy is relative to ω-Ti (lower in r²SCAN than its usual form), bcc Mo and fcc Pd (ferromagnetic in r²SCAN, unlike the real metal; the moments lower that metal by about 10 meV per Pd atom).", "Our list of phases has no other structure of this formula, so none was compared."], "values": {"formation_energy_eV_per_atom": -0.463, "energy_above_hull_meV_per_atom": 9, "cohesive_energy_eV_per_atom": 5.11, "band_gap_eV": 0.0, "states_at_fermi_level_per_eV_per_atom": 0.89, "unenhanced_sommerfeld_coefficient_mJ_per_K2_per_mol_of_atoms": 2.09, "density_g_per_cm3": 8.06, "volume_Å3_per_atom": 15.54, "magnetic_order": "none", "dimensions_of_bonding": 3, "is_polar": false, "nearest_neighbours_Å": {"Ti–Mo": 2.68, "Ti–Pd": 2.71}, "neighbours": {"Ti1": "2 Mo at 2.68 Å, 6 Pd (2 at 2.71, 2 at 2.72 and 2 at 2.74 Å) and 6 Ti (1 at 3.07, 1 at 3.17 and 4 at 3.19 Å)", "Ti2": "3 Mo (1 at 2.69 and 2 at 2.70 Å), 5 Pd (2 at 2.73, 2 at 2.75 and 1 at 2.79 Å) and 6 Ti at 3.03 to 3.21 Å", "Mo": "8 Ti (2 at 2.68, 2 at 2.69 and 4 at 2.70 Å), 4 Pd (2 at 3.12 and 2 at 3.13 Å) and 2 Mo at 3.21 Å", "Pd1": "8 Ti (4 at 2.71 and 4 at 2.73 Å), 2 Pd at 3.12 Å and 4 Mo at 3.13 Å", "Pd2": "8 Ti (4 at 2.74 and 4 at 2.79 Å) and 6 Pd (2 at 3.12 and 4 at 3.14 Å)", "Pd3": "8 Ti (2 at 2.72, 2 at 2.73 and 4 at 2.75 Å), 2 Mo at 3.12 Å and 4 Pd (2 at 3.14 and 2 at 3.19 Å)"}, "lowest_mixture_of_other_formulas": [{"formula": "Ti2MoPd", "space_group": "P4/mmm", "share_of_atoms": 0.667, "formation_energy_eV_per_atom": -0.43, "structure_is_from": "OQMD"}, {"formula": "Ti2Pd3", "space_group": "Cmcm", "share_of_atoms": 0.208, "formation_energy_eV_per_atom": -0.616, "structure_is_from": "the Materials Project"}, {"formula": "Ti2Pd", "space_group": "I4/mmm", "share_of_atoms": 0.125, "formation_energy_eV_per_atom": -0.453, "structure_is_from": "the Materials Project"}], "energy_above_that_mixture_meV_per_atom": 9}, "structure": {"cell": {"a": 4.466, "b": 13.38, "c": 6.242}, "sites": [["Ti", "4k", 0, 0, 0.2461], ["Ti", "8n", 0, 0.3299, 0.2425], ["Mo", "4i", 0, 0.1638, 0], ["Pd", "2b", 0.5, 0, 0], ["Pd", "2c", 0.5, 0, 0.5], ["Pd", "4j", 0, 0.1648, 0.5]], "relaxed_in": "r²SCAN", "before_relaxation": {"source": "a calculated one from the Alexandria database", "space_group": "Cmmm", "cell": {"a": 4.492, "b": 13.457, "c": 6.262}, "sites": [["Ti", "4k", 0, 0, 0.2458], ["Ti", "8n", 0, 0.3297, 0.2419], ["Mo", "4i", 0, 0.1641, 0], ["Pd", "2b", 0.5, 0, 0], ["Pd", "2c", 0.5, 0, 0.5], ["Pd", "4j", 0, 0.1652, 0.5]]}}, "notes_on_the_results": {"notes": ["The relaxed crystal is itself among the listed phases, one from Alexandria.", "No lower state came from starting with parallel or opposed spins."]}, "run_times": {"relaxation_and_ground_state": ["The learned potential PET-MAD, first guess at the structure, which DFT may not use (12 atoms): 11 s on 4 vCPUs (AMD EPYC).", "r²SCAN single point, 17 runs (12 atoms): from 12 s (162 k-points, light settings) to 41 s (162 k-points, spin-polarised, light settings) on 4 vCPUs (AMD EPYC), summing to 7.8 min.", "r²SCAN single point, 3 runs (spin-polarised, light settings): from 12 s to 19 s (both of those: 24 atoms, 81 k-points) on 16 vCPUs (AMD EPYC), summing to 46 s.", "r²SCAN relaxation, 2 runs (12 atoms): 10 s (192 k-points, 6 steps) and 18 s (480 k-points, 4 steps) on 16 vCPUs (AMD EPYC).", "r²SCAN single point with band energies (12 atoms, 270 k-points, bands at 214 k-points): 13 s on 16 vCPUs (AMD EPYC).", "Together these used 55 vCPU-minutes."]}}